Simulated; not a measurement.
{"what": "The passage of one K atom through monolayer 1T-PtSe₂ with one Pt vacancy.", "series": ["Metals through monolayer 1T-PtSe₂ with one Pt vacancy (the metal changes)", "K through openings in monolayer 1T-PtSe₂ (the opening changes)", "K through sheets with one metal vacancy (the sheet changes)"], "method": "Plane-wave PAW DFT in our DFT code, with a smooth cutoff about 570 eV, Gaussian smearing of 0.01 eV, a dipole correction and a search for lower electronic states at each minimum and top. Structures, and every value that names no other method, are from r²SCAN+rVV10 on Γ alone, at its own lattice constant. The values of HSE06+rVV10, rev-vdW-DF2, RPBE are single points at those structures, and not their own minima or saddles. HSE06's rVV10 has our DFT code's own fitted damping. RPBE has no dispersion. Each value under energies includes the change that r²SCAN+rVV10 gave on a Γ-centred 3×3 k-mesh. The periodic cell is neutral, with one guest, and the sheet free-standing, with no substrate, metal film or field. Energies are static, with no zero-point or thermal terms, and with collinear spin and no spin–orbit coupling.", "search": "The learned potential PET-MAD-S 1.6 proposed the structures: it dropped the atom on up to ten spots of each face (or of one, where they're alike) and put it at 16 random places in the sheet, all within 2.7 Å of the defect's middle, and relaxed 7 ways through, of which 3 had their minima relaxed in DFT. The minima and tops given here were then relaxed in r²SCAN+rVV10, with every atom free and the cell fixed, the tops by a climbing elastic band. The atom was also dropped into the widest channel in r²SCAN+rVV10 itself. The path is the lowest over all those hops, which may be joined through copies by symmetry. Hops that looked far lower than the highest weren't climbed. No path was tried on which the atom stays behind in place of one of the sheet's, so a lower route may exist. Bands were split at their relaxed dips, which then count as stops. In the empty opening one Se has moved into the Pt site. If no minimum had that Se back and the guest on that site, one was started so. The landings and the path were chosen on the coarser k-mesh. In choosing the deepest minimum, one more within 0.15 eV of the lowest was also compared on the finer one.", "lab_check": "The barriers are unchecked, as we found no measured one for a metal's passage through a known opening. Against related measurements, mostly on supported sheets or bulk crystals, r²SCAN+rVV10 missed two of our marks. Taking a top under the free atom's energy plus 0.3 eV as passable, it gave 4 of 5 reported outcomes (3 of them inferred with DFT's help), but not the only one that was blocked, Au at bilayer silica. For K on graphene it gave a binding 46% (0.46 eV) stronger, and a height just over 7% lower, than those on graphite, against marks of 25% and 7%. It met our marks on 6 bond lengths in graphene's holes (1.2% off on average; 4 are EXAFS fits of N-doped carbon powders) and on adatoms' sites and magnetism (5 of 6 right, but not Co's site).", "known_errors": "The search can miss a lower path or minimum. A second one, with other random starts and twice the effort, moved 5 of 58 random cases' barriers by over 0.1 eV: one down by 0.4 eV (53%), and four up by 8 to 14%. Another learned potential led DFT to a barrier over 0.1 eV lower in 2 of 27 (by 4 to 5%), and to such a deeper minimum in 1 of 28 (by 7% of its binding). Cells about twice as large moved 10 barriers by 0.05 eV on average (1.5% of their mean, but 45% of the smallest), and their binding energies by up to 7%, though the cases that depend most on the k-mesh weren't among them. In 4 cases VASP, on the same structures, differed by up to 0.02 eV in the barrier (at most 8%) and up to 0.13 eV in the binding energy (29% of that one).", "definitions": "A minimum counts if the guest has pulled none of the sheet's atoms from its place and lies within 3.5 Å of the defect's axis, or else only where no other was found. A landing is the lowest such one that an atom dropped from that side relaxed into, which can lie within the sheet, or at which the proposed paths stopped at over 1.8 Å from the middle on that side, if the way from there has the same top. A barrier is the path's top over that landing, so it leaves out the energy to get away again afterwards. The binding energy is the free atom's and the empty sheet's, less that of the deepest minimum that counts, which needn't lie on the path. A height is over the sheet's middle plane, as that lies about the atom. The solid metal is bcc K. Here the atoms also count as in their places if all are within 1 Å of their sites in the perfect lattice, though moves and changed bonds count from the rebuilt empty opening.", "empty_sheet": {"cell": "Se32Pt15", "unstrained_lattice_constant_A": 3.684, "faces_are_alike": false, "widest_straight_channel_radius_to_the_nuclei_A": 1.81, "cell_moment_muB": {"r²SCAN+rVV10": 0.0, "HSE06+rVV10": 0.0, "rev-vdW-DF2": 0.0, "RPBE": 0.0}, "highest_filled_and_lowest_empty_level_from_the_upper_vacuum_eV": {"r²SCAN+rVV10": [-5.44, -4.6], "HSE06+rVV10": [-5.63, -4.49]}, "about": "This is the lowest form that was found from starts near the plain cut. One whose atoms have hopped to other sites could be lower.", "largest_move_as_the_opening_relaxed_A": 2.25, "rebuilt": "Its lowest form that was found, which is used here, has moved one Se from a height of -1.3 to -0.2 Å."}, "free_atom_moment_muB": {"r²SCAN+rVV10": 1.0, "HSE06+rVV10": 1.0, "rev-vdW-DF2": 1.0, "RPBE": 1.0}, "energies": {"barrier_from_above_eV": {"r²SCAN+rVV10": 1.31, "HSE06+rVV10": 1.29, "rev-vdW-DF2": 1.17, "RPBE": 1.11}, "barrier_from_below_eV": {"r²SCAN+rVV10": 1.5, "HSE06+rVV10": 1.45, "rev-vdW-DF2": 1.37, "RPBE": 1.25}, "binding_energy_eV": {"r²SCAN+rVV10": 2.98, "HSE06+rVV10": 2.97, "rev-vdW-DF2": 2.58, "RPBE": 2.19}, "top_over_the_free_atom_eV": {"r²SCAN+rVV10": -1.48, "HSE06+rVV10": -1.52, "rev-vdW-DF2": -1.21, "RPBE": -0.94}, "deepest_minimum_over_the_solid_metal_eV": {"r²SCAN+rVV10": -2.06}, "top_over_the_solid_metal_eV": {"r²SCAN+rVV10": -0.56}, "deepest_minimum_over_an_adatom_on_the_perfect_sheet_eV": {"r²SCAN+rVV10": -0.95, "HSE06+rVV10": -1.04, "rev-vdW-DF2": -0.8, "RPBE": -0.75}, "top_over_an_adatom_on_the_perfect_sheet_eV": {"r²SCAN+rVV10": 0.55, "HSE06+rVV10": 0.41, "rev-vdW-DF2": 0.57, "RPBE": 0.5}}, "agreement": {"barrier_from_above": "The 4 functionals span 0.20 eV (15% of r²SCAN+rVV10's value), and agree on the sign.", "binding_energy": "The 4 functionals span 0.79 eV (27% of r²SCAN+rVV10's value), and agree on the sign.", "top_over_the_free_atom": "The 4 functionals span 0.58 eV (39% of r²SCAN+rVV10's value), and agree on the sign."}, "rates": {"about": "log₁₀ of the passages a second of an atom at the upper landing, by Arrhenius's law with an assumed, and not calculated, attempt frequency of 10¹³ per second. It leaves out getting away on the far side, and the atom's leaving by easier ways.", "at_100_C": {"r²SCAN+rVV10": -4.7, "HSE06+rVV10": -4.4, "rev-vdW-DF2": -2.8, "RPBE": -2.0, "spread_in_decades": 2.7}, "at_400_C": {"r²SCAN+rVV10": 3.2, "HSE06+rVV10": 3.3, "rev-vdW-DF2": 4.2, "RPBE": 4.7, "spread_in_decades": 1.5}}, "landing_from_above": {"height_A": 3.59, "nearest_neighbours_A": {"Se": [3.15, 3.2, 3.2]}, "guest_hirshfeld_moment_muB": 0.01, "guest_bader_charge_e": 0.87, "sheet_bonds_opened": ["Se–Se from 2.61 to 3.42 Å"], "largest_move_of_a_sheet_atom_A": 0.66, "cell_moment_muB": {"r²SCAN+rVV10": 1.0, "HSE06+rVV10": 1.0, "rev-vdW-DF2": 1.0, "RPBE": 1.0}, "highest_filled_and_lowest_empty_level_from_the_upper_vacuum_eV": {"r²SCAN+rVV10": [-4.08, -3.78], "HSE06+rVV10": [-4.34, -3.74]}}, "landing_from_below": {"height_A": -2.73, "nearest_neighbours_A": {"Pt": [3.37, 3.37]}, "guest_hirshfeld_moment_muB": 0.01, "guest_bader_charge_e": 0.87, "largest_move_of_a_sheet_atom_A": 0.13, "cell_moment_muB": {"r²SCAN+rVV10": 1.0, "HSE06+rVV10": 1.0, "rev-vdW-DF2": 1.0, "RPBE": 1.0}, "highest_filled_and_lowest_empty_level_from_the_upper_vacuum_eV": {"r²SCAN+rVV10": [-5.1, -4.67], "HSE06+rVV10": [-5.46, -4.61]}}, "top_of_the_path": {"height_A": 1.04, "nearest_neighbours_A": {"Se": [2.93, 2.93, 2.94, 3.12]}, "guest_hirshfeld_moment_muB": 0.01, "guest_bader_charge_e": 0.78, "sheet_bonds_opened": ["Se–Se from 2.60 to 4.68 Å", "Se–Se from 2.61 to 4.65 Å", "Se–Se from 2.60 to 4.68 Å"], "largest_move_of_a_sheet_atom_A": 1.82, "cell_moment_muB": {"r²SCAN+rVV10": 1.0, "HSE06+rVV10": 1.0, "rev-vdW-DF2": 1.0, "RPBE": 1.0}, "highest_filled_and_lowest_empty_level_from_the_upper_vacuum_eV": {"r²SCAN+rVV10": [-5.24, -4.97], "HSE06+rVV10": [-5.43, -4.87]}, "energy_of_bending_the_sheet_alone_eV": 2.09}, "path": {"about": "From above to below, in r²SCAN+rVV10, without the finer mesh. Energies count from the landing from above, and the images' include the smearing's entropy.", "steps": [{"minimum_eV": 0.0, "height_A": 3.59, "nearest_neighbours_A": {"Se": [3.15, 3.2, 3.2]}}, {"hop": "climbed", "top_eV": 1.28, "images_height_A": [3.59, 2.77, 1.04, 0.1, -0.95, -1.86, -2.75, -2.85, -2.72], "images_eV": [0.0, 0.83, 1.28, 1.18, 1.2, 1.14, 0.85, 0.56, -0.13], "images_cell_moment_muB": [1.0, 1.0, 1.0, 1.0, 1.0, 1.0, 1.0, 1.0, 1.0]}, {"minimum_eV": -0.12, "height_A": -2.73, "nearest_neighbours_A": {"Pt": [3.37, 3.37]}}], "crosses_this_far_from_the_axis_A": 0.5, "higher_paths_tops_eV": [1.37, 3.66]}, "structures": {"about": "Cartesian positions in Å, from r²SCAN+rVV10, of the guest and of 24 of the sheet's atoms about its way.", "cell": [[14.737, 0.0, 0.0], [-7.368, 12.763, 0.0], [0.0, 0.0, 17.0]], "empty": ["Se 1.89 -1.15 1.36", "Se 0.00 -0.21 -0.15", "Pt -1.84 3.14 -0.05", "Se 0.00 2.02 1.21", "Se -1.96 1.08 -1.46", "Se -1.82 5.26 1.28", "Pt 1.82 -3.24 0.06", "Se 1.82 -5.30 -1.30", "Pt 3.67 -0.04 -0.03", "Se 5.50 -1.11 1.29", "Se 3.62 -2.17 -1.35", "Pt 1.84 3.14 -0.05", "Se 3.67 2.09 1.30", "Se 1.96 1.08 -1.46", "Se 1.82 5.26 1.28", "Se 0.00 4.22 -1.39", "Se -5.50 -1.11 1.29", "Pt -3.67 -0.04 -0.03", "Se -1.89 -1.15 1.36", "Se -3.62 -2.17 -1.35", "Se -3.67 2.09 1.30", "Pt -1.82 -3.24 0.06", "Se 0.00 -4.28 1.34", "Se -1.82 -5.30 -1.30"], "landing_from_above": ["K 0.00 0.06 3.52", "Se 1.98 -1.25 1.37", "Se 0.00 -0.26 -0.35", "Pt -1.84 3.18 0.03", "Se 0.00 2.55 1.60", "Se -1.84 1.08 -1.36", "Se -1.85 5.32 1.30", "Pt 1.86 -3.30 0.02", "Se 1.80 -5.34 -1.37", "Pt 3.66 -0.05 -0.03", "Se 5.50 -1.10 1.26", "Se 3.63 -2.18 -1.38", "Pt 1.84 3.18 0.03", "Se 3.68 2.07 1.32", "Se 1.85 1.09 -1.36", "Se 1.85 5.31 1.30", "Se 0.00 4.23 -1.31", "Se -5.50 -1.10 1.26", "Pt -3.66 -0.05 -0.03", "Se -1.98 -1.25 1.38", "Se -3.62 -2.18 -1.37", "Se -3.68 2.07 1.32", "Pt -1.85 -3.30 0.03", "Se 0.00 -4.31 1.29", "Se -1.80 -5.34 -1.36"], "landing_from_below": ["K 0.00 -2.58 -2.70", "Se 1.90 -1.15 1.37", "Se 0.00 -0.24 -0.11", "Pt -1.83 3.14 -0.06", "Se 0.00 2.10 1.25", "Se -1.94 1.06 -1.45", "Se -1.84 5.26 1.26", "Pt 1.84 -3.21 0.05", "Se 1.82 -5.29 -1.30", "Pt 3.68 -0.04 -0.02", "Se 5.51 -1.12 1.29", "Se 3.63 -2.17 -1.34", "Pt 1.83 3.14 -0.06", "Se 3.67 2.09 1.29", "Se 1.94 1.06 -1.45", "Se 1.84 5.26 1.26", "Se 0.00 4.21 -1.39", "Se -5.51 -1.12 1.29", "Pt -3.68 -0.04 -0.02", "Se -1.90 -1.15 1.37", "Se -3.63 -2.17 -1.34", "Se -3.67 2.09 1.29", "Pt -1.84 -3.21 0.05", "Se 0.00 -4.26 1.32", "Se -1.82 -5.29 -1.30"], "top_of_the_path": ["K 0.00 -0.07 1.16", "Se 2.48 -1.53 1.74", "Se 0.00 -0.08 -1.96", "Pt -1.83 3.20 0.01", "Se 0.00 2.82 1.68", "Se -2.03 1.11 -1.41", "Se -1.86 5.31 1.28", "Pt 1.91 -3.32 0.13", "Se 1.77 -5.30 -1.36", "Pt 3.69 -0.09 0.07", "Se 5.59 -1.11 1.30", "Se 3.64 -2.19 -1.29", "Pt 1.83 3.20 0.01", "Se 3.67 2.09 1.34", "Se 2.03 1.11 -1.41", "Se 1.86 5.31 1.28", "Se 0.00 4.24 -1.35", "Se -5.59 -1.11 1.30", "Pt -3.69 -0.09 0.07", "Se -2.48 -1.53 1.74", "Se -3.64 -2.19 -1.29", "Se -3.67 2.09 1.34", "Pt -1.91 -3.32 0.13", "Se 0.00 -4.32 1.36", "Se -1.77 -5.30 -1.36"]}, "run_times": ["relaxation with r²SCAN+rVV10 in our DFT code (3 atoms): 9 s on 8 vCPUs (AMD EPYC).", "starting structures, relaxed by the learned potential PET-MAD-S 1.6 (47 atoms): 36 s on 4 vCPUs (AMD EPYC).", "r²SCAN+rVV10 relaxations in our DFT code, with searches for lower electronic states, 39 runs (47 to 48 atoms): 65 to 1,547 s each on 16 vCPUs (AMD EPYC, Intel Xeon).", "a search for resting places and paths, by the learned potential PET-MAD-S 1.6 (48 atoms): 832 s on 8 vCPUs (AMD EPYC).", "r²SCAN+rVV10 climbing elastic band in our DFT code, with a search for lower electronic states at its top, 6 runs (48 atoms): 1,388 to 4,175 s each on 16 vCPUs (AMD EPYC, Intel Xeon).", "single points in our DFT code, with searches for lower electronic states, by r²SCAN+rVV10, rev-vdW-DF2, RPBE, 6 runs (1 to 48 atoms): 86 to 1,892 s each on 16 vCPUs (AMD EPYC, Intel Xeon, Intel Xeon 6975P-C).", "HSE06+rVV10 single point in our DFT code, started from r²SCAN+rVV10's, with searches for lower electronic states, 3 runs (48 atoms): 41 to 82 s each on one H100.", "single points in our DFT code, with searches for lower electronic states, by r²SCAN+rVV10 (47 atoms): 236 s on 16 vCPUs (Intel Xeon 6975P-C).", "HSE06+rVV10 single point in our DFT code, started from r²SCAN+rVV10's, with searches for lower electronic states, 2 runs (1 to 47 atoms): 17 to 75 s each on one H200.", "r²SCAN+rVV10 relaxation of the solid metal in our DFT code (1 atoms): 26 s on 8 vCPUs (Intel Xeon)."]}